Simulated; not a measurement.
{"formula": "CuAuS4", "space_group": "P2/c", "property": "Seebeck coefficient against doping and temperature", "of": {"carriers": "holes"}, "method": {"name": "Boltzmann equation at a constant relaxation time, on HSE06's bands with spin–orbit coupling, as our own script fitted them to its levels and r²SCAN's", "program": "The DFT code and BoltzTraP2 26.3.1", "known_error": "In our tests on 16 doped crystals with gaps under 1 eV in r²SCAN, it missed 66 measured coefficients by 20 μV/K in the median, and nine in ten by under 70."}, "notes": ["BoltzTraP2 interpolated the bands from 553 k-points that symmetry leaves distinct, and misses further points near the edges by about 1 meV.", "Each mass is that of one parabolic band with as many holes and the same conductivity or Seebeck coefficient. Those are of the holes alone, and count the undoped crystal's own among them.", "The values without an axis are for grains of all orientations side by side. In so low a symmetry the axes are the conductivity's principal ones, which are found anew at each doping and temperature.", "While one sign of carrier conducts, the coefficient depends on how the relaxation time changes with energy, and not on its length. The second set of values has scattering in proportion to the density of states, which in doped crystals missed measurements by more, nearly always falling short, and sometimes had the wrong sign.", "Doping only moves the Fermi level in the static crystal's bands, which is crude at 10²¹ per cm³. Phonon drag and polarons are left out, and whether the crystal can be so doped or so heated isn't calculated.", "The remaining notes are on the crystal's structure and ground state.", "r²SCAN puts Cu's and Ag's filled d levels too high, so such a compound's gap is typically 0.6 to 1.1 eV too narrow, and can close."], "caution": "Some of these results are doubtful; see the notes after them.", "values": {"net_doping_per_cm3": [1e+18, 1e+19, 1e+20, 1e+21], "seebeck_coefficient_microvolt_per_K": {"300 K": [474, 282, 125, 41], "600 K": [579, 392, 209, 81], "900 K": [160, 425, 268, 114]}, "seebeck_coefficient_with_scattering_by_density_of_states_microvolt_per_K": {"300 K": [401, 213, 79, 14], "600 K": [506, 318, 143, 24], "900 K": [256, 359, 190, 42]}, "seebeck_coefficient_by_axis_microvolt_per_K": {"best conducting": {"300 K": [474, 282, 124, 44], "600 K": [582, 393, 211, 86], "900 K": [192, 433, 271, 119]}, "second": {"300 K": [472, 281, 130, 41], "600 K": [577, 396, 213, 81], "900 K": [59, 413, 271, 114]}, "third": {"300 K": [477, 284, 122, 35], "600 K": [576, 386, 200, 70], "900 K": [280, 425, 255, 100]}}, "conductivity_over_relaxation_time_1e18_per_ohm_m_s": {"300 K": [0.049, 0.48, 4.5, 42], "600 K": [0.046, 0.45, 4.5, 41], "900 K": [0.15, 0.46, 4.3, 38]}, "conductivity_over_relaxation_time_by_axis_1e18_per_ohm_m_s": {"best conducting": {"300 K": [0.071, 0.7, 6.5, 63], "600 K": [0.067, 0.66, 6.4, 61], "900 K": [0.21, 0.66, 6.2, 57]}, "second": {"300 K": [0.045, 0.43, 4.1, 40], "600 K": [0.042, 0.41, 4.1, 38], "900 K": [0.16, 0.43, 4.0, 36]}, "third": {"300 K": [0.032, 0.32, 3.0, 24], "600 K": [0.03, 0.29, 2.8, 22], "900 K": [0.081, 0.28, 2.6, 20]}}, "undoped_seebeck_coefficient_microvolt_per_K": {"600 K": -21, "900 K": 15}, "undoped_seebeck_coefficient_with_scattering_by_density_of_states_microvolt_per_K": {"600 K": 115, "900 K": 160}, "undoped_seebeck_coefficient_by_axis_microvolt_per_K": {"best conducting": {"600 K": -51, "900 K": 26}, "second": {"600 K": -82, "900 K": -65}, "third": {"600 K": 191, "900 K": 162}}, "undoped_conductivity_over_relaxation_time_1e18_per_ohm_m_s": {"600 K": 0.0067, "900 K": 0.14}, "undoped_conductivity_over_relaxation_time_by_axis_1e18_per_ohm_m_s": {"best conducting": {"600 K": 0.0091, "900 K": 0.2}, "second": {"600 K": 0.0077, "900 K": 0.16}, "third": {"600 K": 0.0035, "900 K": 0.072}}, "undoped_carriers_of_each_sign_per_cm3": {"600 K": 7.5e+16, "900 K": 1.8e+18}, "fermi_level_below_the_valence_band_top_eV": {"300 K": [-0.08, -0.01, 0.08, 0.31], "600 K": [-0.21, -0.09, 0.05, 0.3], "900 K": [-0.31, -0.2, -0.01, 0.27]}, "conductivity_mass_in_electron_masses": {"300 K": [0.57, 0.58, 0.62, 0.67], "600 K": [0.62, 0.62, 0.63, 0.69], "900 K": [0.65, 0.65, 0.66, 0.75]}, "seebeck_mass_in_electron_masses": {"300 K": [0.86, 0.88, 1.0, 1.4], "600 K": [1.0, 1.1, 1.1, 1.4], "900 K": [1.2, 1.2, 1.2, 1.4]}, "highest_power_factor_over_relaxation_time_1e10_W_per_m_K2_s": {"300 K": 7.5, "600 K": 27, "900 K": 49}, "doping_at_that_power_factor_per_cm3": {"300 K": 5e+20, "600 K": 9e+20, "900 K": 8e+20}, "seebeck_coefficient_at_that_power_factor_microvolt_per_K": {"300 K": 56, "600 K": 87, "900 K": 125}, "with_a_coefficient_of_at_least_100_microvolt_per_K": {"highest_power_factor_over_relaxation_time_1e10_W_per_m_K2_s": {"300 K": 7.3, "600 K": 27}, "doping_at_that_power_factor_per_cm3": {"300 K": 2e+20, "600 K": 6e+20}, "seebeck_coefficient_at_that_power_factor_microvolt_per_K": {"300 K": 102, "600 K": 100}}, "gap_of_these_bands_eV": 0.71}, "structure": {"cell": {"a": 7.634, "b": 4.256, "c": 8.41, "beta": 123.22}, "sites": [["Cu", "2e", 0, 0.0489, 0.25], ["Au", "2b", 0.5, 0.5, 0], ["S", "4g", 0.1952, 0.3904, 0.1919], ["S", "4g", 0.2803, 0.1353, 0.0341]], "relaxed_in": "r²SCAN", "starting_structure": "a calculated one from the Alexandria database"}, "ground_state": {"method": "r²SCAN", "program": "dft", "energy_above_hull_meV_per_atom": 37, "magnetic_order": "none"}, "notes_on_the_results": {"notes": ["The bands are r²SCAN's, corrected by a fit to HSE06's own levels at 40 k-points. Near the edges the fit misses a point that is left out of it by about 5 meV, on average.", "The bands have a gap of 0.71 eV, against a gap of 0.19 eV in r²SCAN with spin–orbit coupling. HSE06 was made self-consistent on a thin k-mesh, which can widen a narrow gap by about 0.05 eV.", "Within 0.3 eV of their top, the valence bands have maxima at a point near k = (0.02, 0.5, 0.42) (2 valleys). Here k is in the reciprocal axes of the conventional cell. Valleys with a barrier of under 15 meV between them count as one.", "The undoped crystal's own electrons and holes change the coefficient by 10 μV/K or more up to 10¹⁹ per cm³ at 900 K, and the second set's often at heavier doping and lower temperature too. Those values hang on the gap, and on giving electrons and holes the same relaxation time.", "The undoped values hang on the gap, and the coefficient above all on the assumption that electrons and holes have the same relaxation time. At 600 K the two sets disagree even in its sign, so the bands alone don't settle it. At 600 K they hold only for a perfect crystal, since a real one's defects can outnumber so few carriers. At 300 K the gap is too wide for the sums to give them.", "The highest power factor is sought among the dopings of 10¹⁷ to 10²¹ per cm³ that give the coefficient the carriers' own sign, and leave the Fermi level within 0.5 eV of the gap. At 300 and 600 K its coefficient is under 100 μV/K in size, so the carriers' own conduction of heat would leave a poor thermoelectric."]}, "run_times": {"this_property": ["r²SCAN+SOC single point with band energies, 10 runs (12 atoms, 105 k-points): from 15 s (bands at 6 k-points) to 53 s (bands at 88 k-points) on 16 vCPUs (Intel Xeon), summing to 5.2 min.", "Gaussian-process model of a hybrid's correction to the bands, 3 runs: 1 to 2 s each on 4 vCPUs (AMD EPYC), summing to 5 s.", "HSE06+SOC single point with band energies, 2 runs (12 atoms, 16 k-points, light settings): 2.5 min (bands at 12 k-points) and 3.1 min (bands at 18 k-points) on 16 vCPUs (Intel Xeon).", "BoltzTraP2, band interpolation and Boltzmann transport (12 atoms, 6 bands, 553 irreducible k-points): 20 s on 4 vCPUs (AMD EPYC).", "BoltzTraP2, band interpolation and search for valleys (12 atoms, 6 bands, 553 irreducible k-points): 21 s on 4 vCPUs (AMD EPYC).", "Together these used 2.9 vCPU-hours."]}}